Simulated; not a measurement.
{"formula": "TiNiIn5", "space_group": "P4/mmm", "property": "Bader charges", "method": {"name": "r²SCAN, with Bader's analysis of the density", "program": "our DFT code", "known_error": "In our tests on over 100 crystals, our DFT code's and VASP's mean charges of an element differed by 0.01 e in the median, and by about 0.3 e at most, in perchlorates, where our DFT code's match a calculation with all the electrons."}, "notes": ["Sites are numbered by element in the order of the structure's list, and are given only where an element's atoms differ by 0.05 e or more.", "A Bader charge is not an oxidation state: in a salt it's usually smaller, and in an alloy it also counts how the atoms share the space.", "Our own script averages the atoms' charges, and gives any maximum of the density on a bond between two like atoms of a non-metal or metalloid to those atoms.", "Electrons between the atoms, as in an electride, count as an atom's unless the density has a maximum there."], "caution": "The crystal's structure or ground state is in some doubt; see the notes after the results.", "values": {"mean_charges_e": {"Ti": 1.07, "Ni": -0.49, "In": -0.12}, "charges_of_unlike_sites_e": {"In1": -0.36, "In2": -0.05}, "mean_basin_volumes_Å3": {"Ti": 13.7, "Ni": 15.4, "In": 22.9}}, "structure": {"cell": {"a": 4.509, "c": 7.055}, "sites": [["Ti", "1a", 0, 0, 0], ["Ni", "1b", 0, 0, 0.5], ["In", "1c", 0.5, 0.5, 0], ["In", "4i", 0, 0.5, 0.2926]], "relaxed_in": "r²SCAN", "starting_structure": "a calculated one from the Alexandria database"}, "ground_state": {"method": "r²SCAN", "program": "our DFT code", "energy_above_hull_meV_per_atom": 92, "magnetic_order": "antiferromagnetic"}, "notes_on_the_results": {"notes": ["The remaining notes are on the crystal's structure and ground state.", "Only some starts reach its moments, and DFT often gives such a metal moments that the real one lacks, so this one's may not be real."]}, "run_times": {"this_property": ["Our DFT code, r²SCAN single point with Bader charges (14 atoms, 320 k-points, spin-polarised): 45 s on 16 vCPUs (Intel Xeon)."]}}